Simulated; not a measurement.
{"material": "amorphous Al₅₀Sr₃₂Ti₁₈ oxide", "nominal_atomic_percent": {"Al": 20.58, "O": 58.85, "Sr": 13.17, "Ti": 7.41}, "how_its_cells_were_made": "The learned potential PET-MAD-S 1.6 cooled 6 melts of about 97 atoms (starting temperature 3400 to 4200 K) at 75 to 92 K/ps, with its pressure corrected to DFT's, to 45% of their starting temperature, and then to 300 K in a few ps. VASP, in r²SCAN+rVV10 without spin, then relaxed each glass's atoms and volume at 0 K. Springs kept the hot anions from pairing. So fast a quench leaves more disorder than a real glass has, and the composition may really crystallise or unmix.", "cells": 6, "density": {"method": "The volume that VASP's r²SCAN+rVV10 gave after the learned potential's quench.", "known_error": "It was 4% from the measured density (root mean square) in 45 oxide glasses and dense films.", "g_per_cm3": 3.62}, "thermal_conductivity": {"method": "Calculated by the harmonic theory of Allen and Feldman, in r²SCAN+rVV10 without spin, by our plane-wave PAW DFT code. That relaxed each cell's atoms again at its volume, to 0.003 eV/Å, and found its force constants by perturbation theory, at 500 eV and Γ. They were interpolated to 4×4×4 wavevectors, with the long-ranged forces of the Born charges. A mode's diffusivity sums its couplings to the others by the heat flux, and we gave that sum's delta function a Gaussian's standard deviation of 1.2 meV, which is four spacings of the lower half of the modes. The modes have Bose–Einstein statistics, and the structure is frozen at every temperature. Anharmonicity, the long free paths of sound waves, any electrons' heat and a film's interfaces are left out.", "known_error": "It usually reads low, and it failed its check on films. For about 55 bulk oxide glasses at room temperature, it gave a median 0.8 of the measured value, and 0.65 to 1.1 for eight in ten. About a quarter of those were measured as diffusivities, which we multiplied by our own heat capacities. For 19 oxide and nitride films the median was 0.8 too, but that range was 0.5 to 1.6, and it predicted the changes between one laboratory's films no better than assuming none. In–Zn and In–Ga–Zn oxides read 0.45 to 0.75, and no oxide of Hf or Zr could be checked. Other temperatures are nearly unchecked, and the cold values can be much lower still, as Si₃N₄'s was at 100 K.", "numerical_tests": "In tests on three to fourteen oxide cells each, other k-points, a higher cutoff or HSE06 moved the value at 300 K by under 2%. Twice the atoms moved Al₂O₃'s by 2%, and SiO₂'s by −1 ± 8%. VASP's force constants, with our own sum, agreed within 3% in two cells.", "cautions": ["Some of these results are doubtful; see the notes after them."], "at_300_k_w_per_m_k": 0.831, "its_standard_error_over_the_cells": 0.01, "by_cell_at_300_k_w_per_m_k": {"1": 0.81, "2": 0.862, "3": 0.866, "4": 0.794, "5": 0.818, "6": 0.837}, "thermal_diffusivity_at_300_k_mm2_per_s": 0.388, "by_temperature_w_per_m_k": {"100 K": 0.428, "150 K": 0.586, "200 K": 0.696, "250 K": 0.774, "300 K": 0.831, "400 K": 0.905, "500 K": 0.948, "600 K": 0.974}, "notes_on_the_results": {"cautions": ["In cells 5 and 6, some interpolated modes away from Γ are imaginary, and are left out."]}}, "minimum_thermal_conductivity": {"method": "Cahill and Pohl's formula, for comparison, with the speeds of sound from Voigt's averages of VASP's r²SCAN+rVV10 elastic constants. For those a learned potential proposed how the ions follow a strain.", "known_error": "For about 75 oxides and nitrides, the value at 300 K was a median 1.0 times the measured one, and 0.7 to 1.6 for eight in ten. Such cells' Young's moduli average about a fifth under the measured ones, so the speeds are probably a tenth low.", "longitudinal_and_transverse_speeds_km_per_s": [5.38, 2.86], "at_300_k_w_per_m_k": 0.95, "at_high_temperature_w_per_m_k": 1.1}, "thermodynamics": {"method": "Our harmonic sums over the same r²SCAN+rVV10 modes of our DFT code, at constant volume.", "known_error": "They weren't checked against measurements. They leave out anharmonicity, expansion, the glass transition and the configurational entropy.", "heat_capacity_j_per_g_k": {"100 K": 0.244, "150 K": 0.364, "200 K": 0.46, "250 K": 0.535, "300 K": 0.593, "400 K": 0.672, "500 K": 0.719, "600 K": 0.748}, "vibrational_entropy_at_300_k_j_per_k_and_mole_of_atoms": 18.7, "zero_point_energy_mev_per_atom": 76.1}, "vibrations": {"method": "Our sums over the same harmonic r²SCAN+rVV10 modes and Allen–Feldman diffusivities of our DFT code, with the cells pooled. A participation ratio is 1 where all atoms share a mode's energy equally.", "known_error": "They weren't checked against measurements. In four cells of various glasses, VASP's wavenumbers agreed within about 5 cm⁻¹ (root mean square). So small a cell describes the lowest band poorly, and overstates a localised mode's participation ratio.", "columns": ["per cent of the modes", "their mean diffusivity in mm²/s", "per cent of the conductivity at 300 K", "their mean participation ratio at Γ", "per cent of the infrared intensity at Γ, by the Born charges of every cell"], "by_wavenumber_per_cm": {"0 to 100": [8.9, 0.621, 19.8, 0.19, 1.3], "100 to 200": [17.2, 0.471, 27.9, 0.34, 4.7], "200 to 300": [15.7, 0.397, 20.0, 0.47, 5.7], "300 to 400": [14.0, 0.36, 14.5, 0.42, 10.6], "400 to 500": [10.1, 0.283, 7.2, 0.35, 9.7], "500 to 600": [7.9, 0.2, 3.3, 0.27, 11.2], "600 to 700": [8.0, 0.209, 2.8, 0.26, 18.9], "700 to 800": [8.0, 0.211, 2.3, 0.22, 20.4], "800 to 900": [7.5, 0.229, 1.8, 0.18, 13.0], "900 to 1000": [2.6, 0.169, 0.4, 0.09, 4.2], "1000 to 1100": [0.1, 0.019, 0.0, 0.02, 0.2]}}, "dielectric_response": {"method": "Perturbation theory in r²SCAN+rVV10 by our DFT code, on a shifted 2×2×2 mesh, with the ions' part from the harmonic modes at Γ. One soft mode can dominate that part in a cell, so these are medians over every cell.", "known_error": "These weren't themselves checked against measurements. In 356 oxide cells both constants were a median 2% above those of a method in VASP, whose static constant erred by about 25% against measured oxides. That one was 1.6 to 1.8 times too high for five of nine films with much La or Zr, and only 0.4 to 0.6 of the four highest measured constants, those of Nb₂O₅, SrTa₂O₆, LaLuO₃ and a bismuth borate.", "electronic_dielectric_constant": 3.08, "static_dielectric_constant": 11.8, "mean_born_charges_e": {"Al": 2.66, "O": -1.96, "Sr": 2.49, "Ti": 3.78}}, "run_times": ["r²SCAN+rVV10 relaxation, perturbation theory with a field and Allen–Feldman sums in our DFT code, 6 runs (95 to 100 atoms): 373 to 505 s each on 16 vCPUs (AMD EPYC)."]}